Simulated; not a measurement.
{"formula": "CrRuIrGa", "space_group": "F-43m", "property": "band gap and magnetic moments under pressure", "method": {"name": "r²SCAN, from cells of slightly less and more volume with the shape and atoms relaxed, at 0 K", "program": "dft", "known_error": "In our tests of r²SCAN on nine mostly stiff crystals without moments, the gap's dE/d ln V was on average 1.0 eV from the measured one and its dE/dP 7 meV per GPa, though a soft crystal's error per GPa can be many times that, and those tests say nothing of a magnet's slopes."}, "notes": ["The remaining notes are on the crystal's structure and ground state.", "r²SCAN can choose the wrong magnetic order, or give one to a crystal that really has none."], "caution": "Some of these results are doubtful; see the notes after them.", "structure": {"cell": {"a": 5.994}, "sites": [["Cr", "4a", 0, 0, 0], ["Ru", "4c", 0.25, 0.25, 0.25], ["Ir", "4d", 0.75, 0.75, 0.75], ["Ga", "4b", 0.5, 0.5, 0.5]], "relaxed_in": "r²SCAN", "starting_structure": "a calculated one from the Alexandria database"}, "values": {"gap_slope_with_pressure_meV_per_GPa": 1.9, "gap_slope_with_log_volume_eV": -0.47, "least_direct_gap_slope_with_log_volume_eV": -0.46, "log_moment_slope_with_log_volume": 0.97, "hydrostatic_bulk_modulus_GPa": 250}, "ground_state": {"method": "r²SCAN", "program": "dft", "energy_above_hull_meV_per_atom": 0, "band_gap_eV": 0.08, "band_gap_with_spin_orbit_eV": 0.0, "magnetic_order": "antiferromagnetic"}, "notes_on_the_results": {"notes": ["With 1% less and more volume (steps of 0.01 in ln V), and the shape and atoms relaxed, in the same magnetic order, the pressure changes by +2.57 and −2.44 GPa, which is a bulk modulus of 250 GPa.", "The r²SCAN gap changes by +5 meV when squeezed and by −5 meV when stretched, so dE/d ln V is −0.47 eV and dE/dP is 1.9 meV per GPa.", "The least direct gap changes by +4 meV when squeezed and by −5 meV when stretched, so its dE/d ln V is −0.46 eV and its dE/dP is 1.8 meV per GPa.", "The integral of the spin density's size, which is 0.69 μB per atom, changes by −0.96% when squeezed and by +0.99% when stretched, so d ln m/d ln V is 0.97.", "A slope of under 1 eV in the volume is within the method's error, so even its sign is unsure.", "Spin–orbit coupling closes the gap in r²SCAN, so these values, which leave it out, may be far off.", "The remaining notes are on the crystal's structure and ground state.", "Calculated moments can open a gap as narrow as this crystal's in one that is really a metal, as r²SCAN's do in TaSe₂, though a real gap may also be wider."]}, "run_times": {"this_property": ["r²SCAN relaxation in a fixed cell, 5 runs (16 atoms, 432 k-points, spin-polarised, 1 step): 31 to 43 s each on 16 vCPUs (AMD EPYC), summing to 3.1 min.", "r²SCAN single point with band energies, 3 runs (16 atoms, 432 k-points, bands at 114 k-points, spin-polarised): 54 to 57 s each on 16 vCPUs (AMD EPYC), summing to 2.8 min.", "Together these used 94 vCPU-minutes."]}}